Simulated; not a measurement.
{"formula": "BiTaO4", "space_group": "I4_1/a", "property": "refractive index and optical absorption", "method": {"name": "r²SCAN with spin–orbit coupling, by independent particles, with the shift that would give HSE06's gap without the coupling, and without excitons, local fields or phonons", "program": "dft", "known_error": "In our tests it missed 15 measured gaps of compounds of Tl, Pb or Bi by 0.4 eV on average, mostly too low, and eight refractive indices were 4% too high."}, "notes": ["Each transition is smeared by 0.1 eV, which limits how well an onset is placed.", "The onsets share the error of HSE06's gap. In our tests on 35 oxides of early transition metals to which it gave over 4 eV, HSE06's gap was always wider than the measured one, mostly an edge of absorption, by 1.0 eV on average.", "The remaining notes are on the crystal's structure and ground state.", "With spin–orbit coupling a gap in r²SCAN is usually too narrow, so it needn't be nearer the real one than the gap without."], "caution": "The crystal's structure or ground state is in some doubt; see the notes after the results.", "values": {"refractive_index_at_long_wavelengths": 2.32, "electronic_permittivity": 5.39, "refractive_index_at_589_nm": 2.41, "refractive_index_at_589_nm_by_polarisation": {"across c": 2.44, "along c": 2.34}, "birefringence_at_long_wavelengths": 0.085, "birefringence_at_589_nm": 0.104, "abbe_number": 21, "onset_of_direct_absorption_at_1_per_μm_eV": 4.2, "onset_above_band_gap_eV": 0.18, "onset_of_direct_absorption_at_10_per_μm_eV": 4.29, "direct_absorption_at_589_nm_per_μm": 0, "efficiency_of_an_ideal_solar_cell_0.5_μm_thick_by_direct_absorption_percent": 0.0}, "structure": {"origin_choice": 2, "cell": {"a": 5.324, "c": 11.322}, "sites": [["Bi", "4a", 0, 0.25, 0.125], ["Ta", "4b", 0, 0.25, 0.625], ["O", "16f", 0.1718, 0.0073, 0.7137]], "relaxed_in": "r²SCAN", "starting_structure": "a calculated one from the Alexandria database"}, "ground_state": {"method": "r²SCAN", "program": "dft", "energy_above_hull_meV_per_atom": 66, "magnetic_order": "none"}, "notes_on_the_results": {"notes": ["Every transition is moved up by 0.80 eV, which without the coupling would make the least direct gap 4.80 eV, as in HSE06. The coupling narrows r²SCAN's least direct gap by 0.60 eV, to 3.40 eV, which the shift makes 4.20 eV. It narrows r²SCAN's band gap by 0.58 eV, and the same change turns the 4.60 eV in HSE06 into 4.02 eV.", "All polarisations reach 1 per μm together, at 4.20 eV.", "Up to 11 eV, the mean ε₂, smoothed, has peaks of 5.4 at 4.6 eV, 7.9 at 6.0 eV and 7.0 at 7.4 eV.", "Without the coupling, by the same functional and shift, absorption would reach 1 per μm at 4.80 eV, which is 0.20 eV above its band gap of 4.60 eV; the spread between polarisations would be 0.28 eV; the index at 589 nm would be 2.34; the Abbe number would be 26.3; a film's efficiency would be 0.0%.", "The remaining notes are on the crystal's structure and ground state.", "The crystal lies 66 meV per atom above another structure of this formula, a measured one (COD 1532721) in space group Pnna.", "Without spin–orbit coupling, a wide gap in r²SCAN of an oxide of Bi is typically within about 10% of the measured edge of absorption."]}, "run_times": {"this_property": ["r²SCAN single point (12 atoms, 75 k-points): 7 s on 4 vCPUs (AMD EPYC).", "HSE06 single point with band energies (12 atoms, 32 k-points, bands at 7 k-points): 16 s on 16 vCPUs (AMD EPYC).", "r²SCAN+SOC single point with band energies (12 atoms, 75 k-points, with a search for the band edges over many further k-points): 14 s on 16 vCPUs (AMD EPYC).", "r²SCAN+SOC single point with independent-particle optics (12 atoms, 5×5×5 k-mesh, 20×20×20 k-mesh for the optics, 92 empty bands): 18 min on 32 vCPUs (AMD EPYC).", "r²SCAN single point with independent-particle optics (12 atoms, 5×5×5 k-mesh, 20×20×20 k-mesh for the optics, 46 empty bands): 2.5 min on 16 vCPUs (AMD EPYC).", "r²SCAN single point with independent-particle optics (12 atoms, 128 k-points, 46 empty bands): 2.3 min on 4 vCPUs (AMD EPYC).", "Together these used 10 vCPU-hours."]}}